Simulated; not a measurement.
{"formula": "ScHf2Fe3", "space_group": "P4/mmm", "property": "relaxed structure and formation energy", "method": {"name": "r²SCAN", "program": "our DFT code", "known_error": "On alloys and other crystals with few anions or none in our tests, it missed measured formation enthalpies by 0.05 eV per atom and volumes by 1.5% on average. Its competing phases and elements may have used any of our builds. Put on one zero, their energies agreed within 0.13 meV per atom in nine of ten, but about one magnetic run in fifty ended in another state."}, "notes": ["A learned potential took the relaxation's first steps, and DFT finished it. No distortion of lower symmetry was looked for, except any that an order of spins or orbitals brings, so the crystal may be unstable against one.", "The values with spin–orbit coupling rest on a further run, with no atom moved. All the others leave it out. In our tests on six compounds, our DFT code and VASP differed by 0.01 eV per atom on average in the coupling's effect on the formation energy.", "The hull is built from a list of measured and predicted phases of these elements, in the same method. Most of those were relaxed by a learned potential and then loosely by DFT, which in a few left the potential's cell as it was.", "In our tests the cohesive energies of 22 transition metals missed by 0.4 eV per atom on average, and a compound carries its elements' errors in proportion.", "The states at the Fermi level are averaged over about 0.1 eV.", "A label such as Fe1 counts that element's sites, in the structure's order.", "The formation energy is relative to hcp Sc (ferromagnetic in r²SCAN, unlike the real metal; the moments lower that metal by about 40 meV per Sc atom), hcp Hf and ferromagnetic bcc Fe.", "Our list of phases has no other structure of this formula, so none was compared.", "r²SCAN puts the magnetic metals Cr, Fe and Co too low in energy beside many of their compounds, so one that has been made can seem unstable, most of all where that element is among its competing phases. In our tests, the formation energies of CoSb, Co₂P, Zr₂Co, HfCo₂, FeGe, FeSi and Cr₃Si lay about 0.1 to 0.2 eV per atom above measured ones, but those of Pt's alloys with Cr or Fe (CrPt₃, FePt, FePt₃ and Fe₃Pt) lay about as far below."], "values": {"formation_energy_eV_per_atom": -0.037, "energy_above_hull_meV_per_atom": 156, "cohesive_energy_eV_per_atom": 5.16, "band_gap_eV": 0.0, "states_at_fermi_level_per_eV_per_atom": 0.34, "unenhanced_sommerfeld_coefficient_mJ_per_K2_per_mol_of_atoms": 0.81, "density_g_per_cm3": 10.45, "volume_Å3_per_atom": 15.09, "magnetic_order": "none", "list_of_orders": [{"order": "no moments", "energy_meV_per_magnetic_atom": 0}, {"order": "spins opposed in all of the Fe1–Fe2 pairs at 3.06 Å and none of the Fe1–Fe1 pairs at 3.11 Å (0.4 to 1.5 μB on Fe)", "energy_meV_per_magnetic_atom": 44}, {"order": "spins opposed in none of the Fe1–Fe2 pairs at 3.06 Å and half of the Fe1–Fe1 pairs at 3.11 Å (1.4 μB on Fe)", "energy_meV_per_magnetic_atom": 50}], "formation_energy_with_spin_orbit_eV_per_atom": -0.047, "band_gap_with_spin_orbit_eV": 0.0, "states_at_fermi_level_with_spin_orbit_per_eV_per_atom": 0.35, "dimensions_of_bonding": 3, "is_polar": false, "nearest_neighbours_Å": {"Hf–Fe": 2.65, "Sc–Fe": 2.73}, "neighbours": {"Sc": "8 Fe at 2.73 Å, 2 Hf at 3.10 Å and 4 Sc at 3.11 Å", "Hf": "8 Fe (4 at 2.65 and 4 at 2.71 Å), 1 Sc at 3.10 Å and 5 Hf (4 at 3.11 and 1 at 3.16 Å)", "Fe1": "8 Hf at 2.71 Å and 6 Fe (2 at 3.06 and 4 at 3.11 Å)", "Fe2": "4 Hf at 2.65 Å, 4 Sc at 2.73 Å and 5 Fe (1 at 3.06 and 4 at 3.11 Å)"}, "lowest_mixture_of_other_formulas": [{"formula": "HfFe2", "space_group": "Fd-3m", "share_of_atoms": 0.75, "formation_energy_eV_per_atom": -0.256, "structure_is_from": "the Materials Project"}, {"formula": "Sc", "share_of_atoms": 0.15}, {"formula": "ScHf5", "space_group": "P-62m", "share_of_atoms": 0.1, "formation_energy_eV_per_atom": -0.006, "structure_is_from": "the Materials Project"}], "energy_above_that_mixture_meV_per_atom": 156}, "structure": {"cell": {"a": 3.111, "c": 9.35}, "sites": [["Sc", "1a", 0, 0, 0], ["Hf", "2g", 0, 0, 0.331], ["Fe", "1d", 0.5, 0.5, 0.5], ["Fe", "2h", 0.5, 0.5, 0.1732]], "relaxed_in": "r²SCAN", "before_relaxation": {"source": "a calculated one from the Alexandria database", "space_group": "P4/mmm", "cell": {"a": 3.128, "c": 9.367}, "sites": [["Sc", "1a", 0, 0, 0], ["Hf", "2g", 0, 0, 0.3312], ["Fe", "1d", 0.5, 0.5, 0.5], ["Fe", "2h", 0.5, 0.5, 0.1728]]}}, "notes_on_the_results": {"notes": ["This is the lowest state found from 20 collinear starts. The list's distances and energies, per Fe, are from rougher runs with fewer k-points, on the structure relaxed from parallel spins. With the two compared states relaxed and with the full k-points, this state lies 43 meV per Fe below the state whose large Fe spins are parallel. Of the final runs with clear moments, the lowest is ferrimagnetic, with moments of up to 1.9 μB, and lies 25 meV per Fe above the ground state."]}, "run_times": {"relaxation_and_ground_state": ["The learned potential PET-OMat, first guess at the structure, which DFT may not use (6 atoms): 7 s on 4 vCPUs (AMD EPYC).", "Our DFT code, r²SCAN single point, 31 runs: from 9 s (6 atoms, 392 k-points, light settings) to 2.1 min (12 atoms, 200 k-points, spin-polarised, light settings) on 4 vCPUs (Intel Xeon), summing to 28 min.", "Our DFT code, r²SCAN single point (24 atoms, 96 k-points, spin-polarised, light settings): 57 s on 16 vCPUs (Intel Xeon).", "Our DFT code, r²SCAN relaxation (6 atoms, 392 k-points, 4 steps): 25 s on 4 vCPUs (Intel Xeon).", "Our DFT code, r²SCAN relaxation, 6 runs (spin-polarised): from 12 s (6 atoms, 384 k-points, 8 steps) to 51 s (12 atoms, 196 k-points, 2 steps) on 16 vCPUs (Intel Xeon), summing to 3.1 min.", "Our DFT code, r²SCAN single point, 3 runs (6 atoms, spin-polarised, light settings): from 43 s (324 k-points) to 65 s (384 k-points) on 4 vCPUs (Intel Xeon), summing to 2.7 min.", "Our DFT code, r²SCAN single point with band energies (6 atoms, 486 k-points, bands at 234 k-points): 38 s on 4 vCPUs (Intel Xeon).", "Our DFT code, r²SCAN single point with density of states (6 atoms, 243 k-points, 1,944-point k-mesh for the density of states): 21 s on 4 vCPUs (Intel Xeon).", "Our DFT code, r²SCAN+SOC single point with density of states (6 atoms, 243 k-points, 1,944-point k-mesh for the density of states): 26 s on 16 vCPUs (Intel Xeon).", "Together these used 3.3 vCPU-hours."]}}